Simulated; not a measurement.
{"formula": "Ba5TaN5", "space_group": "Pbcm", "property": "relaxed structure and formation energy", "method": {"name": "r²SCAN", "program": "dft", "known_error": "On compounds other than oxides and halides in our tests, it missed measured formation enthalpies by 0.06 eV per atom and volumes by 1.6% on average. Its competing phases and elements may have used any of our builds. Put on one zero, their energies agreed within 0.13 meV per atom in nine of ten, but about one magnetic run in fifty ended in another state."}, "notes": ["The values with spin–orbit coupling rest on a further run, with no atom moved. All the others leave it out.", "The hull is built from a list of measured and predicted phases of these elements, in the same method. Most of those were relaxed by a learned potential and then loosely by DFT, which in a few left the potential's cell as it was.", "In our tests the cohesive energies of 22 transition metals missed by 0.4 eV per atom on average, and a compound carries its elements' errors in proportion.", "A label such as Ba1 counts that element's sites, in the structure's order.", "The formation energy is relative to bcc Ba, bcc Ta and N₂ molecules.", "Our list of phases has no other structure of this formula, so none was compared.", "The gap in r²SCAN is typically 20 to 30% too narrow, by our tests."], "values": {"formation_energy_eV_per_atom": -1.023, "energy_above_hull_meV_per_atom": 0, "cohesive_energy_eV_per_atom": 4.85, "band_gap_eV": 1.36, "gap_is_direct": false, "least_direct_gap_eV": 1.51, "density_g_per_cm3": 6.37, "volume_Å3_per_atom": 22.21, "magnetic_order": "none", "formation_energy_with_spin_orbit_eV_per_atom": -1.023, "band_gap_with_spin_orbit_eV": 1.35, "least_direct_gap_with_spin_orbit_eV": 1.51, "dimensions_of_bonding": 3, "is_polar": false, "nearest_neighbours_Å": {"Ta–N": 1.95, "Ba–N": 2.55}, "neighbours": {"Ba1": "4 N (2 at 2.65 and 2 at 2.84 Å) [BaN₄, with angles of 86, 97, 121 and 127°]", "Ba2": "5 N at 2.75 to 3.07 Å [BaN₅ trigonal bipyramid]", "Ba3": "5 N (1 at 2.55, 2 at 2.90 and 2 at 2.93 Å)", "Ba4": "6 N (5 at 2.79 to 2.95 and 1 at 3.38 Å)", "Ta": "4 N (1 at 1.95 and 3 at 1.97 Å) [TaN₄ tetrahedron, angles 105 to 115°]", "N1": "1 Ta at 1.97 Å and 5 Ba (1 at 2.75, 2 at 2.88 and 2 at 3.38 Å)", "N2": "6 Ba at 2.55 to 3.07 Å", "N3 and N4": "1 Ta at 1.95 to 1.97 Å and 5 Ba at 2.79 to 2.95 Å"}, "shortest_distances_of_other_pairs_Å": {"Ba–Ba": 3.53, "Ba–Ta": 3.57}, "lowest_mixture_of_other_formulas": [{"formula": "Ba2TaN3", "space_group": "C2/c", "share_of_atoms": 0.545, "formation_energy_eV_per_atom": -1.321, "structure_is_from": "the Materials Project"}, {"formula": "Ba12N7", "space_group": "P2/m", "share_of_atoms": 0.406, "formation_energy_eV_per_atom": -0.624, "structure_is_from": "our own calculations"}, {"formula": "BaN2", "space_group": "C2/c", "share_of_atoms": 0.048, "formation_energy_eV_per_atom": -0.68, "structure_is_from": "the Materials Project"}], "energy_above_that_mixture_meV_per_atom": -16}, "structure": {"cell": {"a": 6.751, "b": 18.859, "c": 7.675}, "sites": [["Ba", "4c", 0.0369, 0.25, 0], ["Ba", "4d", 0.1923, 0.0787, 0.25], ["Ba", "4d", 0.5073, 0.7338, 0.25], ["Ba", "8e", 0.2777, 0.5731, 0.0078], ["Ta", "4d", 0.2844, 0.4089, 0.25], ["N", "4d", 0.0217, 0.4549, 0.25], ["N", "4d", 0.1578, 0.6826, 0.25], ["N", "4d", 0.4803, 0.4849, 0.25], ["N", "8e", 0.3454, 0.149, 0.5423]], "relaxed_in": "r²SCAN", "before_relaxation": {"source": "a guess, made by putting other elements into a known structure and scaling its cell", "space_group": "Pbcm", "cell": {"a": 6.773, "b": 18.777, "c": 7.645}, "sites": [["Ba", "4c", 0.0433, 0.25, 0], ["Ba", "4d", 0.1882, 0.081, 0.25], ["Ba", "4d", 0.4913, 0.7357, 0.25], ["Ba", "8e", 0.2881, 0.5746, 0.0072], ["Ta", "4d", 0.282, 0.4069, 0.25], ["N", "4d", 0.0012, 0.4495, 0.25], ["N", "4d", 0.1381, 0.6757, 0.25], ["N", "4d", 0.4785, 0.4891, 0.25], ["N", "8e", 0.3552, 0.1543, 0.5314]]}}, "notes_on_the_results": {"notes": ["DFT reaches this structure both by itself and after a learned potential has taken the relaxation's first steps. No distortion of lower symmetry was looked for, except any that an order of spins or orbitals brings, so the crystal may be unstable against one.", "Through its 4 to 6 N, each Ba shares a face with 0 to 1 Ba, edges with 4 to 9 Ba and 0 to 2 Ta, and corners with 3 to 10 Ba (Ba–N–Ba 91 to 167°) and 1 to 4 Ta. Through its 4 N, Ta shares edges with 5 Ba, and corners with 10 Ba.", "No moments survive from a start with parallel spins.", "The band gap is indirect, from the zone-boundary point k = (0.5, 0, 0) to Γ. The least direct gap lies at Γ. Here k is in the reciprocal axes of the conventional cell."]}, "run_times": {"relaxation_and_ground_state": ["The learned potential PET-MAD, first guess at the structure, which DFT may not use (44 atoms): 23 s on 4 vCPUs (AMD EPYC).", "r²SCAN single point, 3 runs (44 atoms): from 15 s to 18 s (both of those: 12 k-points, spin-polarised) on 16 vCPUs (AMD EPYC), summing to 48 s.", "r²SCAN single point (44 atoms, 8 k-points): 21 s on 4 vCPUs (AMD EPYC).", "r²SCAN relaxation, 2 runs (44 atoms): 18 s (12 k-points, 6 steps) and 19 s (8 k-points, 8 steps) on 16 vCPUs (AMD EPYC).", "r²SCAN single point with band energies, 2 runs (44 atoms, 12 k-points): 16 s (bands at 21 k-points) and 21 s (bands at 33 k-points) on 16 vCPUs (AMD EPYC).", "r²SCAN+SOC single point with band energies (44 atoms, 8 k-points, bands at 15 k-points): 63 s on 16 vCPUs (AMD EPYC).", "Together these used 52 vCPU-minutes."]}}